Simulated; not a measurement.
{"material": "amorphous Mg₀.₇Be₀.₃O₁ on 4H-SiC", "family": "amorphous insulators on GaN and silicon carbide", "design": {"channel": "4H-SiC", "host": "Mg", "guest": "Be", "share": 0.3, "nitrogen": 0}, "what": "one cell of amorphous Mg₀.₇Be₀.₃O₁", "formula": "Be21Mg49O70", "method": "Quenched from the melt with the learned potential PET-MAD, which also gave the vibrations, and relaxed with its cell in r²SCAN (our DFT code). The gap with vibrations is from one snapshot, so its difference from the gap at rest is noisy. A gap is at Γ. It passes over one filled level for every 20 anions, and up to as many empty ones that are spread over fewer than ten atoms. The optical permittivity is from r²SCAN in VASP.", "check_against_measurements": {"summary": "Barriers for holes were compared with 18 photoemission values from three groups, mostly of simple oxides on GaN. A change of insulator within one group's values was 0.63 eV off, against 1.03 eV for predicting no change, but among the metal oxides alone it was hardly better than predicting no change. Barriers for electrons failed the same check (1.6 eV off, no better than no change), and oxynitrides, the interface's own dipole and the other properties are unchecked.", "properties": {"barrier for holes": {"bar": "missed, with an error in a change of 0.63 eV, where 0.5 was allowed and predicting no change gives 1.03", "least_change_taken_as_resolved": "0.65 eV"}}, "failed": {"barrier for electrons": "an error in a change of 1.63 eV, against a bar of 0.50 and 1.60 for predicting no change"}}, "known_limit": "Against 12 measured cases on GaN and SiC, ten of this method's conduction edges were within about 0.8 eV, as often high as low. MgO's was about 3 eV too low, and that of an oxide of Al and Ti 1.5 eV too high. So a change in the barrier for electrons between insulators was no better than predicting none.", "caveats": ["By our own rule, a cell is partly crystallised if its cations' strongest Bragg peak is over half a perfect crystal's. Glassy ones have 0.15 to 0.4 of it, and some lie between.", "The hybrid's gaps of these glasses can miss those of real films by about 2 eV either way. Silica's is 9.9 eV against a measured 8.9 (Afanas'ev and Stesmans, 2000), and MgO's barriers on GaN are 2.3 eV for holes and 0.1 for electrons, against a measured 1.2 and 2.8 (Supardan and colleagues, 2019)."], "quench_ps": 14.7, "partly_crystallised": false, "density_g_cm3": 2.724, "optical_permittivity_zz": 2.796, "gap_ev": {"r2scan": 3.667, "hse06": 4.662, "dielectric_dependent_pbe0": 6.403, "dielectric_dependent_pbe0_with_vibrations": 6.153}, "cations": {"Be": {"anions_around": 3.667, "median_bond_angstrom": 1.607}, "Mg": {"anions_around": 4.49, "median_bond_angstrom": 2.016}}, "largest_force_left_ev_angstrom": 0.045, "structure_from_learned_potential": {"lattice_angstrom": [[11.521, 0.0, 0.0], [0.0, 11.521, 0.0], [0.0, 0.0, 11.521]], "sites_fractional": [["O", 0.894, 0.3796, 0.1712], ["Mg", 0.171, 0.1003, 0.2575], ["Mg", 0.6953, 0.3365, 0.9891], ["Be", 0.7026, 0.5226, 0.3652], ["Mg", 0.0927, 0.7951, 0.8635], ["Mg", 0.7664, 0.5806, 0.5775], ["Be", 0.2462, 0.7562, 0.0127], ["Mg", 0.1055, 0.2735, 0.5538], ["O", 0.3287, 0.6973, 0.1114], ["O", 0.7129, 0.9642, 0.3223], ["O", 0.0177, 0.7149, 0.7299], ["O", 0.8157, 0.9892, 0.0911], ["O", 0.2271, 0.1313, 0.9276], ["O", 0.2954, 0.8888, 0.9799], ["Mg", 0.6956, 0.794, 0.3258], ["Mg", 0.2176, 0.8459, 0.6209], ["Mg", 0.6996, 0.0974, 0.8263], ["Mg", 0.2382, 0.0837, 0.746], ["O", 0.2478, 0.6903, 0.891], ["O", 0.69, 0.1895, 0.0913], ["Mg", 0.377, 0.3457, 0.1161], ["Be", 0.9413, 0.2509, 0.1529], ["O", 0.4957, 0.0285, 0.4766], ["O", 0.107, 0.5427, 0.1037], ["Mg", 0.6511, 0.9617, 0.159], ["Be", 0.0871, 0.6978, 0.5082], ["O", 0.9164, 0.6342, 0.0179], ["O", 0.7163, 0.4975, 0.0461], ["O", 0.4469, 0.1312, 0.023], ["Mg", 0.7291, 0.291, 0.2451], ["Mg", 0.8066, 0.3237, 0.4938], ["Be", 0.6404, 0.2349, 0.6355], ["O", 0.1466, 0.4679, 0.3385], ["O", 0.2124, 0.0116, 0.588], ["Mg", 0.0561, 0.0054, 0.5189], ["O", 0.4812, 0.78, 0.9134], ["Mg", 0.8545, 0.1307, 0.6401], ["O", 0.3557, 0.473, 0.674], ["O", 0.6326, 0.4514, 0.2655], ["O", 0.7005, 0.2344, 0.4016], ["O", 0.4085, 0.6052, 0.4296], ["Be", 0.3938, 0.5616, 0.099], ["O", 0.0938, 0.4454, 0.5603], ["O", 0.9318, 0.8188, 0.2146], ["Mg", 0.5216, 0.5158, 0.6666], ["Mg", 0.6039, 0.8233, 0.8052], ["O", 0.8541, 0.5463, 0.7216], ["O", 0.9339, 0.1898, 0.0241], ["Be", 0.1985, 0.9894, 0.9583], ["Be", 0.8808, 0.5899, 0.3862], ["O", 0.1253, 0.0056, 0.0888], ["Mg", 0.2869, 0.5067, 0.5142], ["Mg", 0.2527, 0.3665, 0.7788], ["Be", 0.5601, 0.2065, 0.0192], ["O", 0.9264, 0.861, 0.9087], ["O", 0.5381, 0.3466, 0.0602], ["O", 0.4816, 0.9281, 0.1376], ["Mg", 0.306, 0.7314, 0.4254], ["Mg", 0.7643, 0.8684, 0.9735], ["Mg", 0.9863, 0.1789, 0.3578], ["O", 0.1555, 0.1977, 0.4087], ["Be", 0.3584, 0.1636, 0.9183], ["Mg", 0.2524, 0.3183, 0.3328], ["Be", 0.6329, 0.7796, 0.5787], ["O", 0.6399, 0.9621, 0.9001], ["Be", 0.0715, 0.5015, 0.4439], ["O", 0.4198, 0.0766, 0.8], ["O", 0.076, 0.2475, 0.1907], ["O", 0.5267, 0.5884, 0.0828], ["Be", 0.44, 0.7918, 0.6405], ["O", 0.3658, 0.3683, 0.4462], ["O", 0.6194, 0.5456, 0.4803], ["Mg", 0.1054, 0.1653, 0.0408], ["Mg", 0.6548, 0.0798, 0.4337], ["O", 0.2009, 0.7526, 0.2996], ["Be", 0.3547, 0.7819, 0.8647], ["Be", 0.5264, 0.6501, 0.4838], ["O", 0.6803, 0.7905, 0.1355], ["Mg", 0.467, 0.9659, 0.9549], ["O", 0.5962, 0.4876, 0.818], ["Be", 0.4987, 0.8918, 0.4872], ["O", 0.0022, 0.6213, 0.436], ["O", 0.942, 0.217, 0.5211], ["O", 0.3103, 0.2203, 0.2061], ["Mg", 0.8785, 0.4696, 0.0285], ["O", 0.5087, 0.2344, 0.6594], ["O", 0.134, 0.9588, 0.8304], ["O", 0.5767, 0.7851, 0.4446], ["O", 0.2254, 0.243, 0.6694], ["Mg", 0.3216, 0.0152, 0.4557], ["Mg", 0.5162, 0.0486, 0.6516], ["Mg", 0.9675, 0.9932, 0.8086], ["O", 0.7806, 0.6434, 0.3152], ["O", 0.8683, 0.1357, 0.8135], ["O", 0.6846, 0.1045, 0.6408], ["Mg", 0.8708, 0.9832, 0.2599], ["Mg", 0.3984, 0.0774, 0.1788], ["Mg", 0.1993, 0.5397, 0.9583], ["O", 0.2961, 0.9914, 0.2909], ["O", 0.8662, 0.1633, 0.2311], ["Mg", 0.5082, 0.7604, 0.088], ["Mg", 0.6293, 0.6064, 0.9411], ["Mg", 0.7551, 0.4231, 0.7741], ["Mg", 0.2267, 0.595, 0.2286], ["O", 0.7212, 0.7292, 0.8769], ["O", 0.1462, 0.4931, 0.8069], ["Mg", 0.4746, 0.4137, 0.9128], ["Mg", 0.4747, 0.4673, 0.3499], ["Mg", 0.8768, 0.6852, 0.8405], ["Mg", 0.2904, 0.8584, 0.1861], ["O", 0.362, 0.4844, 0.2167], ["O", 0.6028, 0.2266, 0.8788], ["Mg", 0.8209, 0.6949, 0.1542], ["O", 0.1088, 0.7633, 0.0389], ["Mg", 0.0545, 0.4179, 0.2065], ["O", 0.3719, 0.8492, 0.5187], ["Mg", 0.994, 0.8942, 0.0701], ["Mg", 0.055, 0.8351, 0.3299], ["O", 0.7286, 0.331, 0.6408], ["Be", 0.888, 0.23, 0.9057], ["Be", 0.4854, 0.2123, 0.7965], ["Mg", 0.0229, 0.5338, 0.6966], ["O", 0.5241, 0.6791, 0.6259], ["O", 0.8414, 0.3544, 0.9025], ["Mg", 0.9188, 0.816, 0.6172], ["O", 0.7645, 0.7516, 0.5864], ["O", 0.0211, 0.0089, 0.348], ["Be", 0.6092, 0.4872, 0.1314], ["O", 0.9366, 0.9828, 0.6408], ["Be", 0.0396, 0.6533, 0.0643], ["O", 0.3833, 0.2859, 0.8551], ["Be", 0.8158, 0.1237, 0.0991], ["O", 0.3424, 0.4736, 0.9979], ["O", 0.2066, 0.6618, 0.559], ["O", 0.0618, 0.8275, 0.5088], ["Mg", 0.2612, 0.6187, 0.7316], ["O", 0.8268, 0.48, 0.4379], ["O", 0.555, 0.8803, 0.649], ["O", 0.3378, 0.7857, 0.7283], ["Mg", 0.3708, 0.2977, 0.5947]]}, "structure_after_r2scan": {"lattice_angstrom": [[11.53, -0.111, -0.076], [-0.111, 11.524, -0.008], [-0.076, -0.008, 11.47]], "sites_fractional": [["O", 0.8951, 0.3835, 0.1749], ["Mg", 0.1626, 0.0933, 0.2616], ["Mg", 0.6925, 0.3399, 0.9812], ["Be", 0.7022, 0.5229, 0.3571], ["Mg", 0.0935, 0.7971, 0.8627], ["Mg", 0.7633, 0.5785, 0.5729], ["Be", 0.2488, 0.7669, 0.0148], ["Mg", 0.0929, 0.2771, 0.5633], ["O", 0.3314, 0.6946, 0.1096], ["O", 0.7177, 0.9621, 0.3196], ["O", 0.0211, 0.7156, 0.728], ["O", 0.8149, 0.9934, 0.0879], ["O", 0.228, 0.1368, 0.9388], ["O", 0.2912, 0.903, 0.0117], ["Mg", 0.7004, 0.7921, 0.3253], ["Mg", 0.2267, 0.8397, 0.6178], ["Mg", 0.7021, 0.1017, 0.8324], ["Mg", 0.2393, 0.082, 0.7518], ["O", 0.2495, 0.6989, 0.89], ["O", 0.6934, 0.1956, 0.0869], ["Mg", 0.374, 0.3424, 0.1166], ["Be", 0.9426, 0.2555, 0.1579], ["O", 0.503, 0.0245, 0.4769], ["O", 0.1051, 0.5463, 0.1073], ["Mg", 0.6524, 0.9586, 0.1563], ["Be", 0.0905, 0.6979, 0.501], ["O", 0.9161, 0.6342, 0.0142], ["O", 0.7186, 0.4968, 0.0468], ["O", 0.4499, 0.1307, 0.0284], ["Mg", 0.731, 0.2968, 0.2402], ["Mg", 0.7896, 0.3264, 0.4953], ["Be", 0.6277, 0.243, 0.6397], ["O", 0.1526, 0.4696, 0.3461], ["O", 0.227, 0.0064, 0.5919], ["Mg", 0.0712, 0.0069, 0.5179], ["O", 0.4766, 0.7873, 0.9136], ["Mg", 0.8558, 0.1221, 0.6401], ["O", 0.3538, 0.4686, 0.6736], ["O", 0.6317, 0.4494, 0.2596], ["O", 0.6927, 0.2362, 0.3927], ["O", 0.4086, 0.602, 0.4265], ["Be", 0.3929, 0.559, 0.0967], ["O", 0.0874, 0.4466, 0.5647], ["O", 0.9324, 0.8185, 0.2105], ["Mg", 0.5263, 0.5029, 0.6624], ["Mg", 0.6018, 0.8261, 0.8063], ["O", 0.8515, 0.5486, 0.7197], ["O", 0.9355, 0.1993, 0.0267], ["Be", 0.1958, 0.9963, 0.974], ["Be", 0.8811, 0.5879, 0.3831], ["O", 0.112, 0.0155, 0.0937], ["Mg", 0.2876, 0.5021, 0.5077], ["Mg", 0.2504, 0.3658, 0.7885], ["Be", 0.5619, 0.2082, 0.0213], ["O", 0.9254, 0.8615, 0.9047], ["O", 0.5371, 0.3487, 0.0598], ["O", 0.4832, 0.9244, 0.1472], ["Mg", 0.3085, 0.7268, 0.4246], ["Mg", 0.7647, 0.8704, 0.9714], ["Mg", 0.9795, 0.1804, 0.3654], ["O", 0.146, 0.1949, 0.4217], ["Be", 0.3589, 0.1638, 0.9251], ["Mg", 0.2448, 0.3102, 0.3365], ["Be", 0.6402, 0.775, 0.5764], ["O", 0.6386, 0.9642, 0.9015], ["Be", 0.0714, 0.5026, 0.4472], ["O", 0.4165, 0.0723, 0.8058], ["O", 0.0767, 0.2544, 0.1999], ["O", 0.5253, 0.5842, 0.0735], ["Be", 0.4484, 0.7802, 0.6338], ["O", 0.3647, 0.3623, 0.447], ["O", 0.6189, 0.546, 0.4663], ["Mg", 0.1065, 0.1755, 0.0475], ["Mg", 0.6514, 0.0809, 0.4185], ["O", 0.205, 0.752, 0.2983], ["Be", 0.3633, 0.7612, 0.8511], ["Be", 0.5294, 0.6468, 0.4783], ["O", 0.6813, 0.7887, 0.129], ["Mg", 0.461, 0.9655, 0.9572], ["O", 0.5952, 0.4867, 0.8218], ["Be", 0.5077, 0.8886, 0.4902], ["O", 0.0032, 0.6203, 0.4312], ["O", 0.9271, 0.2253, 0.5261], ["O", 0.3064, 0.2172, 0.2082], ["Mg", 0.88, 0.4689, 0.0286], ["O", 0.4966, 0.2266, 0.6599], ["O", 0.1382, 0.9611, 0.8399], ["O", 0.5809, 0.783, 0.4423], ["O", 0.213, 0.2416, 0.679], ["Mg", 0.332, 0.0079, 0.4572], ["Mg", 0.519, 0.0472, 0.6536], ["Mg", 0.9732, 0.9964, 0.8113], ["O", 0.7825, 0.642, 0.3103], ["O", 0.8728, 0.1368, 0.8147], ["O", 0.6852, 0.119, 0.6503], ["Mg", 0.8742, 0.9837, 0.2549], ["Mg", 0.3933, 0.0755, 0.1797], ["Mg", 0.1969, 0.5493, 0.9609], ["O", 0.2931, 0.991, 0.2943], ["O", 0.8667, 0.1652, 0.2321], ["Mg", 0.5083, 0.7567, 0.0862], ["Mg", 0.6364, 0.6048, 0.9421], ["Mg", 0.7512, 0.4267, 0.7712], ["Mg", 0.2319, 0.5952, 0.2291], ["O", 0.7192, 0.7312, 0.873], ["O", 0.1446, 0.4949, 0.8091], ["Mg", 0.4706, 0.4184, 0.9142], ["Mg", 0.477, 0.4628, 0.3499], ["Mg", 0.8748, 0.6893, 0.8362], ["Mg", 0.3059, 0.8566, 0.1909], ["O", 0.3638, 0.4832, 0.2139], ["O", 0.6011, 0.2266, 0.8773], ["Mg", 0.8192, 0.6918, 0.1494], ["O", 0.1089, 0.7639, 0.0359], ["Mg", 0.0552, 0.4233, 0.2128], ["O", 0.3792, 0.8434, 0.5169], ["Mg", 0.994, 0.8938, 0.0666], ["Mg", 0.0595, 0.8359, 0.3245], ["O", 0.6915, 0.3595, 0.6301], ["Be", 0.8907, 0.2341, 0.9058], ["Be", 0.4815, 0.2088, 0.7986], ["Mg", 0.019, 0.5354, 0.6985], ["O", 0.5349, 0.6713, 0.622], ["O", 0.8403, 0.3561, 0.8973], ["Mg", 0.9276, 0.8165, 0.6128], ["O", 0.7719, 0.7512, 0.5807], ["O", 0.0206, 0.0092, 0.3489], ["Be", 0.6058, 0.4802, 0.1256], ["O", 0.949, 0.9844, 0.6398], ["Be", 0.038, 0.6557, 0.0657], ["O", 0.384, 0.2838, 0.8581], ["Be", 0.8163, 0.1282, 0.0991], ["O", 0.3345, 0.4703, 0.9947], ["O", 0.2074, 0.658, 0.5535], ["O", 0.07, 0.8279, 0.505], ["Mg", 0.2566, 0.6099, 0.7251], ["O", 0.8249, 0.479, 0.4349], ["O", 0.5603, 0.8768, 0.6457], ["O", 0.3467, 0.7675, 0.7192], ["Mg", 0.3583, 0.2925, 0.5977]]}, "run_times": ["r²SCAN and HSE06 on the channel's crystal in our DFT code (8 atoms): 8 s on 16 vCPUs (Intel Xeon).", "melt, quench and vibrations of the glass with PET-MAD, 6 runs (140 atoms): 1,816 to 5,240 s each on 4 vCPUs (AMD EPYC, Intel Xeon).", "r²SCAN relaxation of the glass in our DFT code, 6 runs (140 atoms): 173 to 536 s each on 16 vCPUs (AMD EPYC, Intel Xeon).", "levels of the glass in our DFT code, once with HSE06 and twice with dielectric-dependent PBE0, 6 runs (140 atoms): 288 to 560 s each on 16 vCPUs (AMD EPYC, Intel Xeon).", "melt and quench of the insulator on the channel with PET-MAD, 10 runs (308 atoms): 666 to 1,912 s each on 16 vCPUs (AMD EPYC, Intel Xeon).", "r²SCAN relaxation of the stack in our DFT code, 10 runs (404 atoms): 232 to 418 s each on 16 vCPUs (Intel Xeon)."]}